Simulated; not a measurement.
{"formula": "Cr3B7O13Br", "space_group": "F-43c", "property": "band gap and magnetic moments under pressure", "method": {"name": "r²SCAN+U (U = 1 eV on Cr), from cells of slightly less and more volume with the shape and atoms relaxed, at 0 K", "program": "dft", "known_error": "In our tests of r²SCAN on nine mostly stiff crystals without moments, the gap's dE/d ln V was on average 1.0 eV from the measured one and its dE/dP 7 meV per GPa, though a soft crystal's error per GPa can be many times that, and those tests say nothing of a magnet's slopes."}, "notes": ["The remaining notes are on the crystal's structure and ground state.", "In our tests on oxides, the gap in r²SCAN with a U missed measured ones by 0.5 eV on average, and was about as often too wide as too narrow.", "r²SCAN+U can choose the wrong magnetic order, or give one to a crystal that really has none."], "caution": "The crystal's structure or ground state is in some doubt; see the notes after the results.", "values": {"gap_slope_with_pressure_meV_per_GPa": 16.8, "gap_slope_with_log_volume_eV": -2.84, "least_direct_gap_slope_with_log_volume_eV": -3.0, "log_moment_slope_with_log_volume": 0.1, "hydrostatic_bulk_modulus_GPa": 169}, "structure": {"cell": {"a": 12.141}, "sites": [["Cr", "24c", 0, 0.25, 0.25], ["B", "24d", 0.25, 0, 0], ["B", "32e", 0.0799, 0.0799, 0.0799], ["O", "8a", 0, 0, 0], ["O", "96h", 0.0191, 0.0963, 0.1797], ["Br", "8b", 0.25, 0.25, 0.25]], "relaxed_in": "r²SCAN+U (U = 1 eV on Cr)", "starting_structure": "a measured one from the Crystallography Open Database"}, "ground_state": {"method": "r²SCAN+U", "program": "dft", "energy_above_hull_meV_per_atom": 0, "band_gap_eV": 2.51, "magnetic_order": "antiferromagnetic"}, "notes_on_the_results": {"notes": ["With 2% less and more volume (steps of 0.02 in ln V), and the shape and atoms relaxed, in the same magnetic order, the pressure changes by +3.53 and −3.25 GPa, which is a bulk modulus of 169 GPa.", "The r²SCAN+U gap changes by +57 meV when squeezed and by −57 meV when stretched, so dE/d ln V is −2.84 eV and dE/dP is 16.8 meV per GPa.", "The least direct gap changes by +60 meV when squeezed and by −60 meV when stretched, so its dE/d ln V is −3.00 eV and its dE/dP is 17.7 meV per GPa.", "The integral of the spin density's size, which is 0.51 μB per atom, changes by −0.20% when squeezed and by +0.19% when stretched, so d ln m/d ln V is 0.10.", "The remaining notes are on the crystal's structure and ground state.", "The lowest calculated mixture of competing phases rests on the fitted energy of Cr, with which that metal's compounds are usually off by 0.1 eV for each of its atoms, and seldom by over 0.3. Alloys and other metal-rich compounds of Cr are left out in r²SCAN+U, and one of them might lower the mixture."]}, "run_times": {"this_property": ["r²SCAN+U relaxation in a fixed cell, 5 runs (48 atoms, 5×5×5 k-mesh, spin-polarised): from 67 s (3 steps) to 2.5 min (5 steps) on 16 vCPUs (AMD EPYC), summing to 9.5 min.", "r²SCAN+U single point with band energies, 3 runs (48 atoms, 5×5×5 k-mesh, bands at 32 k-points, spin-polarised): 72 to 79 s each on 16 vCPUs (AMD EPYC), summing to 3.8 min.", "Together these used 3.6 vCPU-hours."]}}